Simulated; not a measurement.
{"film": "Ni2Si", "face": "δ-Ni₂Si(100)", "precursor": "Ni(EtCp)2", "co_reactants": ["SiH3Cl"], "abbreviations": {"EtCpH": "1-ethylcyclopentadiene, C7H10", "EtCp": "ethylcyclopentadienyl, C7H9"}, "about": "A calculated cycle of thermal atomic layer deposition (ALD), in growth on one face of the film itself, so it says nothing of nucleation on another material. Its values are calculated, and use a measurement only where they say so. The precursor and the process may never have been tried, and volatility wasn't calculated. * marks an adsorbed species, (g) a gas and (s) a solid. Formulas show which atoms are joined, and no multiple bonds.", "caveat": "In rev-vdW-DF2's tests of this slab with Cl, CO and an adatom, a finer k-mesh than the energies' moved an energy of adsorption by up to 0.007 eV (0.5%), a wider cell (where the site was the same) by 0.009 eV (0.7%), and more held layers by 0.07 eV (5.0%), where the percentages are of those energies' mean size. The film is taken to be this form of the crystal, though it may grow in another, or be amorphous.", "series": ["Thermal ALD on δ-Ni₂Si(100) with SiH3Cl, in which the metal's precursor changes", "Thermal ALD on δ-Ni₂Si(100) from Ni(EtCp)2, in which the co-reactant changes", "Thermal ALD from Ni(EtCp)2 and SiH3Cl, in which the film or its face changes"], "conditions": "Ni(EtCp)2 at 10 Pa for 2 s, then SiH3Cl at 100 Pa for 10 s, each followed by 5 s in vacuum.", "method": {"slab": "The slab was cut from the crystal at rev-vdW-DF2's lattice (a = 5.016, b = 3.715, c = 7.040 Å), and is 6.9 Å thick, with its lowest 44% of atoms held and Ni outermost. In rev-vdW-DF2 it had the lowest surface energy, by only 1 to 3%, of 57 endings of 9 low-index faces that aren't polar, each in its smallest cell, at chemical potentials midway between those of the film's equilibria with its two neighbouring solids.", "dft": "Plane-wave PAW DFT in our DFT code. Each adsorbed fragment and each step was calculated alone on a slab about 11 to 14 Å wide. Learned potentials proposed poses and paths, and rev-vdW-DF2 gave the structures and the adsorbates' harmonic vibrations. r²SCAN+rVV10, optB88-vdW and RPBE are single points on those. optB88-vdW is close kin to rev-vdW-DF2, so their agreement shows little. RPBE has no dispersion, and can leave a molecule unbound on those structures, which acts as a false barrier to its landing, so its kinetics means little for bulky precursors.", "network": "The steps were listed by rule: the loss of each ligand, the scissions of small fragments, chosen transfers of H and of ligands, and the ways to volatile products. A step outside that list may be faster. A metal complex or silane that any of our cycles doses is taken only in the pose in which it lands, even where a step makes it on the face. Some have a form that is lower by 0.2 to about 2 eV, so such a step can be far too slow. A larger ligand breaks down only by the one or two routes that a rough search with the learned potential PET-MAD found easiest, and takes H in one order. That choice matters: for one Ru precursor, adding other cycles' carbon fragments cut the growth 7 to 600 times, and the precursor's own deposition thousands of times.", "rates": "Harmonic transition-state theory, on the adsorbates' own modes less a saddle's lowest, with those under 50 cm⁻¹ raised to that, and ideal gases with their full entropy. There's no tunnelling, and equivalent paths count once. Diffusion and a molecule's landing in its adsorbed state are assumed to have no barrier. An atom joins or leaves a solid, with no barrier, as a bare adatom. On a flat face a lone one usually lies well above the solid, so the last ligand may leave more easily at a real step or island. A metal atom can also do so with one of the face's O, as at a kink, and in a further run with one halogen. Either can give etching, which may or may not be real. Where DFT's layers of a compound film's own elements, or of Al or Zn, gather into islands, atoms also pass straight between those and the solids, which can speed etching as well as growth, though a step's values are a lone adatom's. Other atoms first have to leave theirs.", "simulation": "Our own mean-field rate equations, with 15 sites a nm² and nothing fitted to measurements, ran from the clean face for up to 100 cycles. Residues can go on building up for thousands, so even a growth that isn't marked as still changing may later fall, or stop. By-products never return, one with a metal, Si or B but no C or H leaves no faster than its vapour pressure in that functional allows (where it isn't also a reactant, and the calculated solids and 100 Pa of O2 can make it up; RPBE's is often many powers of ten above the others', and can give false etching), and the face keeps its structure. In a cycle, residues stay on top and block the face, and a solid that their chemical potentials favour is only noted. The precursor was also run by itself, on the steps that all its cycles on this face share, and once more with its metal's carbides, nitrides, oxides and phosphides free to grow and one atomic layer of the film within reach. Any carbon of its own can also become graphite, with no barrier, in a third such run, and in no other. In those three its own O, and its N except on a nitride, are crowded as its other fragments are. No other solid has a surface of its own, so the model can miss the growth of an oxide that ends a real window. The cycles ended sooner only where they repeated exactly, or were very slow to integrate. Any others are marked as still changing if their deposit varied by over 5% plus 0.005 atoms a nm² in the last 30, unless they swing. A swing's mean can depend on the time steps. The metal and each calculated compound of the film's two elements can grow, with no barrier to nucleation or to mixing, though a bare metal atom reaches a compound only through its pure solid, and one atomic layer of the earlier film can react in each cycle, or in the whole of a reactant's run by itself. Many windows rest on that depth. Si or B that nothing takes up stays adsorbed, so its dose limits itself by assumption. Bare foreign adatoms that are under 1e-20 a site name no solid, unless the face also holds islands of them, or bare carbon chains.", "crowding": "A fragment's binding weakens as in DFT's layers of it, or of one with the same two or more atoms other than H, and steeply beyond the densest, which a small cell can make too sharp for a large ligand. Any other, and NH3, is raised by the layer's spreading pressure times its van der Waals footprint, and if it's volatile by at most its binding. Any attraction in DFT's layers is left out, unless single atoms gather into islands. A gas with a calculated vapour pressure counts as volatile above 1e-4 Pa, a sharp switch that can itself start or stop the growth. Only this cycle's own layers lend their curves, so another cycle on this face may crowd the same fragment differently. A molecule that may lie on top of the layer takes almost no room, so one that evaporates slowly can pile up past a layer. A metal complex's saddle is raised as its reactants are, and any other by the mean of its two sides. There are no hydrogen bonds between unlike species, so NH3 and H2O are hindered too much. In 5678 of our rev-vdW-DF2 calculations of a fragment or a saddle in a layer of another, made after this rule was chosen, the mean rise was 0.52 eV, and 0.80 eV by this rule, whose mean error was 0.50 eV (77% of the rises' mean size). 40% of those layers were of O, CO, Cl or F, and 75% on pure metals. A full layer can jam, since a step's products need their whole size in it, which can give a false lack of growth. Growth can be very sensitive to those sizes: making one residue 7% smaller cut one cycle's a hundredfold, and giving fragments that differ only in H their own sizes, in place of one, moved some onsets by over 200 K, in several functionals alike. The model also assumes that H crowds only H, that bare metal atoms crowd only each other, that a co-reactant's own O, N, halogen, Si, B, Al or Zn species crowd only each other (but for O beside a halide or oxide precursor), and that all the rest crowd each other. In DFT's layers those groups do crowd each other. The assumption stands in for a real layer's defects and for reactions on top of it, so the groups' amounts can add up to more than a real face holds. One further run has a single group. Where a layer was calculated in two cells, and its lone fragment binds more strongly in the wider one than in the narrower, that gain is left out, as is any smaller repulsion."}, "checks_against_measurements": ["This model missed our pass mark against published processes (70% of each outcome right, and temperatures within 50 K, better than guessing their median and 75% in order). So did an earlier version, whose cases guided its changes. It ran at its own doses, on flat faces, and is fitted to no case, but wasn't built blind to any. Growth counted, self-limited or not, at any temperature that the paper tried, unless one foreign solid stayed favoured. The figures are rev-vdW-DF2's. Its new cases are too few for a pass. Of 6 processes that grew the metal, it grew it in 3, but all of those are just old cases with one more dose. In 6 that grew an oxide or a nitride, it grew no metal, but nothing else either. For 7 precursors, its temperatures of decomposition were a mean 219 K from the published ones (42% of the absolute temperature; +162 K with its sign), or 120 K (23%; +40 K) if their carbon can become graphite, against 85 K for guessing their median. Many of the published ones are only upper bounds, and one is disputed. On the old cases, which are no test of the changes, it grew the metal in 19 of the 24 that did (RPBE in 4, and rev-vdW-DF2 in 2 if every adsorbate crowds every other), and wrongly in 3 of the 11 that didn't. It was off by 78 K (16%; +58 K) in 18 lowest reported temperatures of growth, against 47 K for guessing, and by 267 K (50%; +255 K) in 8 of decomposition, or 126 K (24%; +37 K) with graphite, against 86 K. Temperatures outside 50 to 650 °C count as those ends, and without graphite 9 of the 15 precursors didn't decompose below 650 °C. Most of the processes that grew the metal burn the ligands of Ru, Rh or Ir, and none confirms the model's growth from a chloride, or of a silicide or an aluminide.", "Against the tabulated enthalpies of 26 whole reactions of 12 precursors (halides, carbonyls and RuO₄), for each molecule of precursor, the mean absolute error was 1.57 eV (47% of the mean size) in rev-vdW-DF2, 1.59 (47%) in r²SCAN+rVV10, 1.94 (57%) in optB88-vdW and 1.76 (52%) in RPBE. Every one was too far uphill in every method, so the methods' spread doesn't show this error. VASP repeated three of them in all but RPBE, and was a further 0.05 to 0.36 eV uphill (2% to 13% of the error). In rev-vdW-DF2, 93 differences between them of over 0.3 eV (5.1 on average) were 15% off, and 95% had the right sign. So rev-vdW-DF2 missed our pass mark (0.5 eV and 15%). For 3 that burn two precursors' ligands, the mean absolute error was 5.53 eV (8.9% of the mean size) in rev-vdW-DF2, 4.46 (7.1%) in r²SCAN+rVV10, 5.67 (9.1%) in optB88-vdW and 4.88 (7.8%) in RPBE. So rev-vdW-DF2 missed our pass mark (the same).", "Against 15 barriers of small molecules on Ru, Rh, Ir and NiAl, derived from measurements (three are those of functionals that match molecular beams, one of them RPBE), the mean absolute error was 0.41 eV (46% of the mean size) in rev-vdW-DF2, 0.50 (55%) in r²SCAN+rVV10, 0.35 (39%) in optB88-vdW and 0.16 (18%) in RPBE. On average rev-vdW-DF2 put the 7 from the gas 0.56 eV (77%) too low, the 5 splittings on the surface 0.29 eV (31%) too low and the 3 recombinations 0.28 eV (22%) too high. In rev-vdW-DF2, 29 differences between them of over 0.2 eV (0.87 on average) were 58% off, and 86% had the right sign. So rev-vdW-DF2 missed our pass mark (0.2 eV and 25%, with differences under 50% off and 85% right in sign). RPBE met it. Trends between faces are barely tested. No measured case had a halogen, a precursor or a large ligand, or was on Mo or a silicide.", "Against 9 binding energies of H, O and small molecules on Ru, Rh and Ir, derived from measurements, the mean absolute error was 0.33 eV (29% of the mean size) in rev-vdW-DF2, 0.49 (43%) in r²SCAN+rVV10, 0.33 (29%) in optB88-vdW and 0.29 (25%) in RPBE. In rev-vdW-DF2, all of them were too strong. RPBE's error is mostly that of NH₃ and two alkanes, which it binds too weakly or not at all. In rev-vdW-DF2, 7 differences between them of over 0.2 eV (0.61 on average) were 25% off, and 100% had the right sign. So rev-vdW-DF2 missed our pass mark (0.2 eV and 25%, with differences under 50% off and 85% right in sign). Trends between faces are barely tested. No measured case had a halogen, a precursor or a large ligand, or was on Mo or a compound."], "this_network": {"fragments": 77, "steps": {"with a saddle": 99, "with an estimated top": 3, "dropped, since a fragment of theirs falls apart by itself": 1}, "layers": 13}, "how_steps_are_given": "Each functional's list is the reaction energy and the barrier (electronic, in eV), and log10 of the rate constant per second at 200, 300 and 400 °C. All are for the bare face, and count from reactants that lie apart, so crowding changes them. A rate is the constant times each reactant's coverage, and a landing's is for one site at its dose's pressure. The bonds and the prefactor are rev-vdW-DF2's, and the prefactor goes with the electronic barrier at 300 °C. The lists of fastest steps rank only scissions, chosen transfers and desorption, and not additions or most other reverse steps, which may be faster.", "cycle": {"simulation": "rev-vdW-DF2's at 200 °C", "outcome": "unlimited growth, with solid C favoured", "its last cycle's balance for each Ni atom, to two figures, without traces but with side reactions, which an endless supply of gas can make huge": "1.1 Ni(EtCp)2(g) + 0.64 SiH3Cl(g) → 0.5 Ni2Si(s) + 0.78 cyclo[C(CHCH3)CHCHCHCH](g) + 1.5 cyclo[C(CCH2)CHCHCHCH](g) + 0.15 SiCl2(g) + 3.4 H2(g) + 0.34 HCl(g)", "doubt": "For its gases to leave at 200 °C, the model's crowding has to weaken their binding: cyclo[C(CCH2)CHCHCHCH]'s by at least 1.1 eV. On a real face they may stay, or react in another way.", "route": "One closed route along that cycle's net flows, for one unit of Ni2Si. Others run beside it, so its net reaction needn't be the balance.", "net": {"reaction": "2 Ni(EtCp)2(g) + SiH3Cl(g) → Ni2Si(s) + 4 cyclo[C(CHCH3)CHCHCHCH](g) + 3 H2(g) + HCl(g)", "electronic energy, and free energy at 200, 300 and 400 °C with each gas at 1 bar, in eV": {"rev-vdW-DF2": [1.8, -2.14, -2.82, -3.52], "r²SCAN+rVV10": [3.13, -0.81, -1.49, -2.19], "optB88-vdW": [1.95, -1.99, -2.67, -3.37], "RPBE": [1.25, -2.69, -3.38, -4.07]}, "agreement": "The functionals agree on the sign at 300 °C, where they differ by up to 1.89 eV, or 73% of its mean size.", "by_other_methods": {"about": "Enthalpy at 298 K, partly from measurement. The gases and the solid's free atoms are in each method, in Gaussians, with rev-vdW-DF2's vibrations. The atoms condense by their elements' measured enthalpies of sublimation (CRC Handbook, 2000), and a compound forms from its elements in rev-vdW-DF2. It has no spin–orbit coupling, whose lowering of a heavy atom would put deposition further downhill. No rate or simulation uses it. Against the tabulated enthalpies of 12 reductions of gaseous halides and oxides by H₂, the mean absolute error was 0.46 eV (20% of the mean size) in ωB97M-V, 0.55 (23%) in ωB97M(2) and 0.35 (15%) in CCSD(T). So ωB97M-V missed our pass mark (0.5 eV and 15%). On the 26 reactions by which the slabs' methods were checked, the mean absolute error was 0.72 eV (21% of the mean size) in ωB97M-V, 0.85 (25%) in ωB97M(2) and 0.32 (9.4%) in CCSD(T). On the 3 that burn ligands, the mean absolute error was 1.68 eV (2.7% of the mean size) in ωB97M-V, 1.68 (2.7%) in ωB97M(2) and 0.32 (2.1%) in CCSD(T) (on the 1 that gave a value). No scored case had Rh or Ir. The double hybrid ωB97M(2) can break down on Ni and Co complexes: it gives 4.0 eV for Ni(CO)4 → Ni + 4 CO, over twice CCSD(T)'s 1.9. No scored case had Co.", "enthalpy_at_25_°C_eV": {"ωB97M-V": 2.1, "ωB97M(2)": 3.9}}}, "doses": [{"dose": "Ni(EtCp)2", "sum": "2 Ni(EtCp)2(g) + SiCl* → Ni2Si(s) + 4 cyclo[C(CHCH3)CHCHCHCH](g) + 3/2 H2(g) + HCl(g)", "steps": [{"step": "Ni(EtCp)2(g) → Ni(EtCp)2*", "times": "2", "rev-vdW-DF2": [-2.1, 0.0, 3.7, 3.7, 3.6], "r²SCAN+rVV10": [-2.01, 0.0, 3.7, 3.7, 3.6], "optB88-vdW": [-2.1, 0.0, 3.7, 3.7, 3.6], "RPBE": [-0.35, 0.0, 0.2, -0.3, -0.6]}, {"step": "Ni(EtCp)2* → Ni(cyclo[C(CHCH3)CHCHCHCH])(EtCp)* + H*", "times": "2", "rev-vdW-DF2": [-2.4, 0.61, 7.2, 8.1, 8.8], "r²SCAN+rVV10": [-2.62, 0.62, 7.2, 8.1, 8.8], "optB88-vdW": [-2.1, 0.68, 6.5, 7.6, 8.3], "RPBE": [-1.24, 0.57, 7.6, 8.5, 9.1], "bonds_at_the_saddle": "C–H 1.54 Å", "log10_prefactor": 13.5}, {"step": "Ni(cyclo[C(CHCH3)CHCHCHCH])(EtCp)* → Ni(EtCp)* + cyclo[C(CHCH3)CHCHCHCH]*", "times": "2", "rev-vdW-DF2": [-0.22, 7.1, 8.1, 8.8], "r²SCAN+rVV10": [-0.23, 0.54, 7.2, 8.2, 8.8], "optB88-vdW": [-0.23, 0.56, 7.0, 8.0, 8.7], "RPBE": [-0.38, 0.69, 5.6, 6.8, 7.7], "bonds_at_the_saddle": "Ni–C 2.34 Å", "log10_prefactor": 12.9}, {"step": "Ni(EtCp)* → Ni(cyclo[C(CHCH3)CHCHCHCH])* + H*", "times": "2", "rev-vdW-DF2": [-0.26, 0.24, 11.2, 11.5, 11.7], "r²SCAN+rVV10": [-0.21, 0.28, 10.7, 11.1, 11.4], "optB88-vdW": [-0.26, 0.27, 10.8, 11.2, 11.5], "RPBE": [-0.14, 0.32, 10.2, 10.7, 11.0], "bonds_at_the_saddle": "C–H 1.55 Å", "log10_prefactor": 13.5}, {"step": "Ni(cyclo[C(CHCH3)CHCHCHCH])* → Ni* + cyclo[C(CHCH3)CHCHCHCH]*", "times": "2", "rev-vdW-DF2": [0.54, 0.96, 3.2, 4.9, 6.2], "r²SCAN+rVV10": [0.65, 1.02, 2.5, 4.4, 5.7], "optB88-vdW": [0.52, 0.91, 3.7, 5.4, 6.6], "RPBE": [0.48, 0.91, 3.8, 5.4, 6.6], "bonds_at_the_saddle": "Ni–C 2.69 Å", "log10_prefactor": 13.4}, {"step": "cyclo[C(CHCH3)CHCHCHCH]* → cyclo[C(CHCH3)CHCHCHCH](g)", "times": "4", "rev-vdW-DF2": [2.7, 2.7, -9.8, -4.8, -1.4], "r²SCAN+rVV10": [2.99, 2.99, -12.9, -7.4, -3.6], "optB88-vdW": [2.57, 2.57, -8.4, -3.7, -0.4], "RPBE": [1.12, 1.12, 7.0, 9.0, 10.4], "log10_prefactor": 18.9}, {"step": "SiCl* + H* → HCl* + Si*", "rev-vdW-DF2": [0.86, 1.26, 0.1, 2.3, 3.9], "r²SCAN+rVV10": [0.89, 1.33, -0.6, 1.7, 3.4], "optB88-vdW": [0.86, 1.29, -0.2, 2.1, 3.7], "RPBE": [1.61, -3.7, -0.8, 1.3], "bonds_at_the_saddle": "Si–Cl 2.65 Å, Cl–H 1.52 Å", "log10_prefactor": 13.4}, {"step": "HCl* → HCl(g)", "rev-vdW-DF2": [0.49, 0.49, 9.5, 10.2, 10.7], "r²SCAN+rVV10": [0.6, 0.6, 8.3, 9.2, 9.9], "optB88-vdW": [0.49, 0.49, 9.5, 10.2, 10.7], "RPBE": [0.12, 0.12, 13.0, 13.1, 13.1], "log10_prefactor": 14.5}, {"step": "2 H* → H2*", "times": "3/2", "rev-vdW-DF2": [-0.04, 0.4, 9.3, 10.1, 10.7], "r²SCAN+rVV10": [-0.05, 0.37, 9.7, 10.4, 10.9], "optB88-vdW": [-0.09, 0.4, 9.4, 10.2, 10.7], "RPBE": [-0.01, 0.47, 8.7, 9.6, 10.2], "bonds_at_the_saddle": "H–H 1.59 Å", "log10_prefactor": 13.7}, {"step": "H2* → H2(g)", "times": "3/2", "rev-vdW-DF2": [0.58, 0.58, 9.0, 9.9, 10.6], "r²SCAN+rVV10": [0.73, 0.73, 7.4, 8.6, 9.5], "optB88-vdW": [0.52, 0.52, 9.7, 10.5, 11.1], "RPBE": [0.37, 0.37, 11.2, 11.7, 12.1], "log10_prefactor": 15.0}, {"step": "Ni* → Ni(s)", "times": "2", "reaction_energy_eV": {"rev-vdW-DF2": -0.06, "r²SCAN+rVV10": -0.2, "optB88-vdW": -0.02, "RPBE": 0.08}}, {"step": "Ni(s) + Si* → NiSi(s)", "reaction_energy_eV": {"rev-vdW-DF2": -0.54, "r²SCAN+rVV10": -0.59, "optB88-vdW": -0.5, "RPBE": -0.42}}, {"step": "2 NiSi(s) → Ni2Si(s) + Si*", "times": "1/2", "reaction_energy_eV": {"rev-vdW-DF2": -0.07, "r²SCAN+rVV10": -0.05, "optB88-vdW": -0.05, "RPBE": -0.2}}, {"step": "3/2 Ni(s) + Si* → 1/2 Ni3Si2(s)", "times": "2/3", "reaction_energy_eV": {"rev-vdW-DF2": -0.82, "r²SCAN+rVV10": -0.9, "optB88-vdW": -0.74, "RPBE": -0.71}}, {"step": "2 Ni3Si2(s) → 3 Ni2Si(s) + Si*", "times": "1/6", "reaction_energy_eV": {"rev-vdW-DF2": -0.19, "r²SCAN+rVV10": -0.08, "optB88-vdW": -0.22, "RPBE": -0.27}}]}, {"dose": "SiH3Cl", "sum": "SiH3Cl(g) → 3/2 H2(g) + SiCl*", "steps": [{"step": "SiH3Cl(g) → SiH3Cl*", "rev-vdW-DF2": [-1.84, 0.0, 5.0, 5.0, 4.9], "r²SCAN+rVV10": [-2.12, 0.0, 5.0, 5.0, 4.9], "optB88-vdW": [-1.7, 0.0, 5.0, 5.0, 4.9], "RPBE": [-1.07, 0.0, 5.0, 5.0, 4.9]}, {"step": "SiH3Cl* → SiH2Cl* + H*", "rev-vdW-DF2": [-0.38, 0.04, 12.9, 13.0, 13.0], "r²SCAN+rVV10": [-0.49, 0.04, 12.9, 13.0, 13.0], "optB88-vdW": [-0.24, 0.05, 12.8, 12.9, 12.9], "RPBE": [-0.37, 0.05, 12.8, 12.9, 12.9], "bonds_at_the_saddle": "Si–H 2.10 Å", "log10_prefactor": 13.3}, {"step": "SiH2Cl* → SiHCl* + H*", "rev-vdW-DF2": [0.29, 0.3, 10.7, 11.2, 11.6], "r²SCAN+rVV10": [0.35, 0.35, 10.1, 10.8, 11.3], "optB88-vdW": [0.3, 0.33, 10.4, 10.9, 11.3], "RPBE": [0.25, 0.28, 10.9, 11.4, 11.7], "bonds_at_the_saddle": "Si–H 2.27 Å", "log10_prefactor": 13.9}, {"step": "SiHCl* → SiCl* + H*", "rev-vdW-DF2": [0.13, 0.24, 11.1, 11.5, 11.8], "r²SCAN+rVV10": [0.31, 0.31, 10.4, 11.0, 11.4], "optB88-vdW": [0.12, 0.28, 10.7, 11.2, 11.5], "RPBE": [-0.11, 0.21, 11.4, 11.8, 12.0], "bonds_at_the_saddle": "Si–H 2.22 Å", "log10_prefactor": 13.6}, {"step": "2 H* → H2*", "times": "3/2", "values": "as above"}, {"step": "H2* → H2(g)", "times": "3/2", "values": "as above"}]}]}, "competing_reactions": {"fastest_steps_of_each_reactant_and_ligand": {"Ni(EtCp)2*": [{"step": "Ni(EtCp)2* → Ni(cyclo[C(CHCH3)CHCHCHCH])(EtCp)* + H*", "values": "as above"}, {"step": "Ni(EtCp)2* → Ni(EtCp)* + (EtCp)*", "note": "Its top isn't a converged saddle, but is held where a learned potential's was.", "rev-vdW-DF2": [-2.55, 0.74, 5.6, 6.7, 7.5], "r²SCAN+rVV10": [-2.76, 0.74, 5.5, 6.6, 7.5], "optB88-vdW": [-2.36, 0.83, 4.7, 5.9, 6.8], "RPBE": [-1.74, 1.31, -0.5, 1.6, 3.2], "log10_prefactor": 13.2}, {"step": "Ni(EtCp)2* + H* → Ni(EtCp)* + EtCpH*", "note": "Its top isn't a converged saddle, but is held where a learned potential's was.", "rev-vdW-DF2": [-2.79, 3.0, 4.7, 5.9], "r²SCAN+rVV10": [-2.98, 0.92, 3.5, 5.1, 6.2], "optB88-vdW": [-2.66, 1.03, 2.3, 4.1, 5.4], "RPBE": [-1.97, 1.28, -0.3, 1.9, 3.5], "log10_prefactor": 13.2}, {"step": "Ni(EtCp)2* → Ni(EtCp)2(g)", "rev-vdW-DF2": [2.1, 2.1, -2.2, 1.6, 4.2], "r²SCAN+rVV10": [2.01, 2.01, -1.2, 2.4, 5.0], "optB88-vdW": [2.1, 2.1, -2.1, 1.6, 4.3], "RPBE": [0.35, 0.35, 13.0, 13.1, 13.1], "log10_prefactor": 20.1}], "SiH3Cl*": [{"step": "SiH3Cl* → SiH2Cl* + H*", "values": "as above"}, {"step": "SiH3Cl* → SiH3* + Cl*", "rev-vdW-DF2": [-0.56, 0.6, 6.5, 7.6, 8.4], "r²SCAN+rVV10": [-0.7, 0.62, 6.4, 7.5, 8.3], "optB88-vdW": [-0.46, 0.64, 6.1, 7.3, 8.1], "RPBE": [-0.43, 0.66, 5.9, 7.1, 7.9], "bonds_at_the_saddle": "Si–Cl 3.14 Å", "log10_prefactor": 12.9}, {"step": "SiH3Cl* → SiH3Cl(g)", "rev-vdW-DF2": [1.84, 1.84, -2.5, 0.9, 3.2], "r²SCAN+rVV10": [2.12, 2.12, -5.4, -1.6, 1.1], "optB88-vdW": [1.7, 1.7, -1.0, 2.1, 4.2], "RPBE": [1.07, 1.07, 5.8, 7.7, 9.0], "log10_prefactor": 17.0}], "(EtCp)*": [{"step": "(EtCp)* → cyclo[C(CHCH3)CHCHCHCH]* + H*", "rev-vdW-DF2": [-0.07, 8.4, 9.2, 9.7], "r²SCAN+rVV10": [-0.08, 0.54, 8.5, 9.3, 9.8], "optB88-vdW": [0.04, 0.67, 7.2, 8.2, 8.9], "RPBE": [0.12, 0.76, 6.1, 7.3, 8.1], "bonds_at_the_saddle": "C–H 1.67 Å", "log10_prefactor": 14.0}]}, "the_precursor_alone": {"about": "One dose and purge of the precursor on the clean face at 400 °C, in rev-vdW-DF2's simulation.", "gases_given_off_less_taken_up_per_nm2": {"H2(g)": 210, "cyclo[C(CCH2)CHCHCHCH](g)": 140, "Ni(EtCp)2(g)": -71, "cyclo[C(CHCH3)CHCHCHCH](g)": 2.8, "C2H2(g)": 0.036, "CH3CCH(g)": 0.0056}, "left_on_each_nm2": {"Ni*": 3.9, "cyclo[C(C)CHCHCHCH]*": 2.5, "CHCC*": 0.48, "C2*": 0.24, "CHCHC*": 0.087}, "one_of_its_routes": "Ni(EtCp)2(g) → Ni(s) + 2 cyclo[C(CCH2)CHCHCHCH](g) + 3 H2(g)", "steps": [{"step": "Ni(EtCp)2(g) → Ni(EtCp)2*", "values": "as above"}, {"step": "Ni(EtCp)2* → Ni(cyclo[C(CHCH3)CHCHCHCH])(EtCp)* + H*", "values": "as above"}, {"step": "Ni(cyclo[C(CHCH3)CHCHCHCH])(EtCp)* → Ni(EtCp)* + cyclo[C(CHCH3)CHCHCHCH]*", "values": "as above"}, {"step": "Ni(EtCp)* → Ni(cyclo[C(CHCH3)CHCHCHCH])* + H*", "values": "as above"}, {"step": "Ni(cyclo[C(CHCH3)CHCHCHCH])* → Ni* + cyclo[C(CHCH3)CHCHCHCH]*", "values": "as above"}, {"step": "cyclo[C(CHCH3)CHCHCHCH]* → cyclo[C(CHCH2)CHCHCHCH]* + H*", "times": "2", "rev-vdW-DF2": [0.17, 0.73, 6.0, 7.1, 8.0], "r²SCAN+rVV10": [0.15, 0.69, 6.4, 7.5, 8.3], "optB88-vdW": [0.19, 0.78, 5.4, 6.7, 7.6], "RPBE": [0.21, 0.81, 5.1, 6.4, 7.4], "bonds_at_the_saddle": "C–H 1.63 Å", "log10_prefactor": 13.6}, {"step": "cyclo[C(CHCH2)CHCHCHCH]* → cyclo[C(CCH2)CHCHCHCH]* + H*", "times": "2", "rev-vdW-DF2": [0.89, 1.1, 2.6, 4.4, 5.7], "r²SCAN+rVV10": [0.88, 1.1, 2.6, 4.4, 5.7], "optB88-vdW": [1.02, 1.2, 1.5, 3.5, 4.9], "RPBE": [0.99, 1.29, 0.6, 2.7, 4.3], "bonds_at_the_saddle": "C–H 1.96 Å", "log10_prefactor": 14.0}, {"step": "cyclo[C(CCH2)CHCHCHCH]* → cyclo[C(CCH2)CHCHCHCH](g)", "times": "2", "rev-vdW-DF2": [3.0, 3.0, -12.3, -6.8, -3.0], "r²SCAN+rVV10": [3.34, 3.34, -15.9, -9.8, -5.6], "optB88-vdW": [2.8, 2.8, -10.2, -5.1, -1.6], "RPBE": [1.36, 1.36, 5.2, 7.6, 9.3], "log10_prefactor": 19.5}, {"step": "2 H* → H2*", "times": "3", "values": "as above"}, {"step": "H2* → H2(g)", "times": "3", "values": "as above"}, {"step": "Ni* → Ni(s)", "values": "as above"}]}, "by_thermodynamics": {"about": "Each reactant's most favourable overall reaction by itself or with the film, whatever its rate, among the calculated solids and this network's gases, by rev-vdW-DF2's free energy at 300 °C.", "Ni(EtCp)2": {"reaction": "12/7 Ni2Si(s) + Ni(EtCp)2(g) → 1/7 Ni31Si12(s) + 19/2 C(s) + 9/2 CH4(g)", "electronic energy, and free energy at 200, 300 and 400 °C with each gas at 1 bar, in eV": {"rev-vdW-DF2": [-5.95, -8.02, -8.39, -8.75], "r²SCAN+rVV10": [-5.75, -7.82, -8.19, -8.55], "optB88-vdW": [-6.09, -8.16, -8.53, -8.89], "RPBE": [-5.02, -7.09, -7.47, -7.82]}, "agreement": "The functionals agree on the sign at 300 °C, where they differ by up to 1.06 eV, or 13% of its mean size."}, "SiH3Cl": {"reaction": "3/4 Ni2Si(s) + SiH3Cl(g) → 3/2 NiSi(s) + 1/4 SiCl4(g) + 3/2 H2(g)", "electronic energy, and free energy at 200, 300 and 400 °C with each gas at 1 bar, in eV": {"rev-vdW-DF2": [-0.48, -0.79, -0.85, -0.9], "r²SCAN+rVV10": [-0.42, -0.73, -0.79, -0.85], "optB88-vdW": [-0.39, -0.7, -0.75, -0.81], "RPBE": [-0.24, -0.56, -0.61, -0.67]}, "agreement": "The functionals agree on the sign at 300 °C, where they differ by up to 0.24 eV, or 32% of its mean size."}}, "decomposition_in_the_gas": {"method": "Single points in Gaussian bases in our DFT code, on PBE0-D3(BJ) structures, for the single steps that a search with the learned potential OrbMol-v2 found likeliest. Saddles have transition-state theory's rates, and bonds that break without one a ceiling, from rejoining at every collision. The rates are for 10 Pa of the vapour in 100 Pa of N2, and are forward ones alone, so less is lost where the products rejoin. Surfaces, chains and routes of several steps aren't counted, and can be far faster. Against 5 measured rates of silanes' and aluminium alkyls' eliminations at high pressure, the rates were off by a mean factor of 18.1 in ωB97M-V, 19.8 in PBE0-D3(BJ) and 86.0 in r²SCAN-D4. As free-energy barriers, in ωB97M-V, 8 differences between them of over 0.2 eV (0.68 on average) were 29% off, and 100% had the right sign. So ωB97M-V missed our pass mark (tenfold, with differences under 50% off and 85% right in sign). No transition metal's rate was checked, nor the slowing at low pressure. These rates aren't in the simulation.", "Ni(EtCp)2": {"fastest_at_400_°C": "Ni(EtCp)2 → NiH(EtCp) + cyclo[C(CHCH3)CHCHCHCH]", "log10 of a ceiling on the calculated channels' forward rate per second at 200, 300 and 400 °C": {"ωB97M-V": [-12.8, -8.1, -4.6], "PBE0-D3(BJ)": [-11.4, -7.0, -3.7], "r²SCAN-D4": [-8.5, -4.0, -0.8], "ωB97M(2)": [-11.2, -6.0, -2.4]}}, "SiH3Cl": {"fastest_at_400_°C": "SiH3Cl → SiHCl + H2", "log10 of the calculated channels' forward rate per second at 200, 300 and 400 °C": {"ωB97M-V": [-16.1, -11.2, -7.7], "PBE0-D3(BJ)": [-14.9, -10.2, -6.9], "r²SCAN-D4": [-14.4, -9.8, -6.6], "ωB97M(2)": [-17.2, -12.1, -8.5], "CCSD(T)": [-16.5, -11.5, -8.0]}}}}, "simulated_growth": {"about": "Simulated every 25 °C. Growth is the metal's atoms a nm² in the last cycle, and counts from 0.15. It's unlimited, as in chemical vapour deposition, if it's over 30 or if a dose of the precursor by itself still deposits over a quarter as much after 200 to 1,900 s of it, on the shared steps, which lack any traps or routes that this cycle's add. That deposit may then still be changing, by tenfold or more. What one reactant deposits otherwise is named at about that share, and etching is a net loss of the metal. Such rates assume an endless supply of gas. Self-limited growth needn't be saturated, since the cycle may clear the residues that stop a reactant by itself. A window is where growth is self-limited, the metal's share of the deposit is within 9 at.% of the film's, the precursor doesn't go on depositing with its residues, and no foreign solid is named. One is named only if it's favoured at the end of every dose (in unlimited growth, of the precursor's), among the elements and the incomplete set of compounds, nearly all binary, that were calculated. The face also has to hold over one atom a nm² of each of its foreign elements, even if only in whole ligands, so a solid may be favoured within a window too. Of several, the one that gains most for each of its atoms is named, though another may be more stable. Where the cycles swing, and no solid passes that test in all of them, one that passes it in over half of them is named. Wherever growth passed those tests as self-limited, up to five cycles were also run with the precursor's dose 100 times as long, and likewise with that of any co-reactant with Al or Zn. The precursor's part of a deposit is its metal, and that co-reactant's is all the rest. Unless that part was then under 4.5 atoms a nm², or under 7.5 times the usual growth, whole runs followed with the dose 10 and 100 times as long, and one that swings gives its mean. A rise from one length to the next is steep if each usual dose's length adds over 0.15 atoms a nm², and over a quarter of the usual growth. Growth doesn't count as self-limited where that part passes 45 atoms a nm² (80 for the precursor on a metal, with a co-reactant of Si or B, or with one of Al or Zn where the precursor alone deposits under 0.15) with or after a steep rise, even if it then levels off. Where the hundredfold dose gave under 45, but over 13.5 and over 22.5 times the usual growth, a dose 1,000 times as long was run too, which counts only if its own rise is steep. All those runs start from the clean face, which a longer dose can poison sooner, so a rise can be missed. The amounts are given up to 400 °C, and not for the further runs. All four functionals put every checked deposition from a halide, a carbonyl or RuO4 too far uphill, by about half of its enthalpy's mean size, so a lack of growth, or etching, may be false even where they agree.", "doubt": "Any metal from the precursor by itself grows at this compound face's rates, though it would soon cover the face, so such growth may be false. At 600 to 625 °C in rev-vdW-DF2 the deposit rises in step with the precursor's dose, though the precursor alone deposits almost nothing. That run has only the shared steps, and may crowd the precursor's own O, N or Si differently, so either result may be false. The precursor's carbon has no sink in the model's main runs, so any that stays shuts the face, and limits the growth by assumption. A lack of deposition by the precursor alone, or a window's upper end, is therefore no sign that it's stable. In the other limit, if its carbon can also become graphite with no barrier, which may be too easy, the precursor alone first goes on depositing at 225 °C in rev-vdW-DF2. Only bare C atoms and chains become graphite, so any other fragments can jam the face, and delay that by over 100 K. Growth counts as self-limited at 425 to 550 °C in rev-vdW-DF2, though it's unlimited at a lower temperature. Only thresholds tell the two apart, so it may still rise in step with the dose. At 250 °C in rev-vdW-DF2 the cycles don't settle, but swing, and their mean is given. Such swings need the model's uniform layer, and may not be real. Near or below the simulated amounts of Si* and SiCl*, DFT's layers rebuild the face or react, so their saturation is unsure, and a real face may go on reacting.", "rev-vdW-DF2": {"°C": [100, 150, 200, 250, 300, 350, 400], "Ni in a cycle": [0, 0.0094, 0.17, 0.44, 0.4, 2.0, 1.5], "Si in a cycle": [0, 0, 0.084, 0.89, 0.81, 3.9, 3.0], "Ni from the precursor alone, with no sink for its carbon": [0, 0.02, 0.13, 0.64, 0.35, 1.6, 0.48], "Ni from the precursor alone, if its residues can form solids, and its carbon graphite, with no barrier": [0, 0.02, 0.13, 0.7, 0.17, 1.5, 8.3], "still_changing_in_the_last_cycle": "175 to 200 and 375 to 425 °C", "where_the_layer_swings_from_cycle_to_cycle_so_that_the_last_ones'_mean_is_given": "225 to 250 °C", "C left in broken ligands by its first dose": [17, 18, 16, 15, 14, 15, 17], "at_175_°C_where_the_cycles_give_no_growth": {"left_on_each_nm2": {"SiCl*": 10, "Ni*": 2.5, "cyclo[C(CHCH2)CHCHCHCH]*": 1.6, "Ni(cyclo[C(CHCH3)CHCHCHCH])*": 0.67}, "most_limiting_step": "None was confirmed. Making SiCl* + H* → HCl* + Si* ten times faster both ways raises the growth a few cycles later from 0.051 to 0.25, the most of 11 tried that pile up no residue, but that gain fades. Over the last 20 of 200 more cycles the mean growth is 0.09 with that haste, and 0.065 without. No other step was followed so long."}}, "r²SCAN+rVV10": {"outcomes": {"50 °C": "no growth of Ni2Si", "75 °C": "no growth of Ni2Si, with solid C favoured", "100 to 125 °C": "no growth of Ni2Si, with solid SiC favoured", "150 to 225 °C": "no growth of Ni2Si, with solid C favoured", "250 to 650 °C": "no growth of Ni2Si, with solid SiC favoured"}, "°C": [100, 150, 200, 250, 300, 350, 400], "Ni in a cycle": [0, 0, 0.0055, 0, 0, 0, 0], "Si in a cycle": [0, 0, 0, 0, 0, 0, 0], "Ni from the precursor alone, with no sink for its carbon": [0.0061, 0, 0, 0.021, 0, 0, 0], "Ni from the precursor alone, if its residues can form solids, and its carbon graphite, with no barrier": [0.0061, 0, 0, 0.024, 0, 0, 0], "C left in broken ligands by its first dose": [16, 16, 16, 16, 16, 18, 18], "at_400_°C_where_the_cycles_give_no_growth": {"left_on_each_nm2": {"Si*": 21, "CHCHC*": 1.4, "CHCC*": 1.3, "cyclo[C(C)CHCHCHCH]*": 1.2}}}, "optB88-vdW": {"outcomes": {"50 to 175 °C": "no growth of Ni2Si, with solid C favoured", "200 to 225 °C": "unlimited growth, off the film's composition, with solid SiC favoured", "250 to 350 °C": "unlimited growth, off the film's composition, with solid C favoured", "375 to 525 °C": "unlimited growth, off the film's composition, with solid C favoured; a dose converts or removes nearly all of the main solid within reach, so the amounts may depend on that assumed depth", "550 to 625 °C": "unlimited growth, off the film's composition, with solid C favoured; a dose converts or removes nearly all of the main solid within reach, so the amounts may depend on that assumed depth; the precursor by itself deposits more if its residues can form Ni3C (which is unstable to its elements at 300 °C, and so stands for an impure film)", "650 °C": "unlimited growth, off the film's composition, with solid C favoured; the precursor by itself deposits more if its residues can form Ni3C (which is unstable to its elements at 300 °C, and so stands for an impure film)"}, "°C": [100, 150, 200, 250, 300, 350, 400], "Ni in a cycle": [0, 0, 0.18, 1.2, 2.6, 3.8, 40], "Si in a cycle": [0, 0, 0.35, 2.5, 5.2, 7.6, 79], "Ni from the precursor alone, with no sink for its carbon": [0, 0, 0.13, 1.1, 4.0, 2.6, 26], "Ni from the precursor alone, if its residues can form solids, and its carbon graphite, with no barrier": [0, 0, 0.13, 1.1, 4.2, 3.0, 38], "still_changing_in_the_last_cycle": "300 and 400 °C", "C left in broken ligands by its first dose": [18, 18, 18, 16, 14, 14, 12], "at_175_°C_where_the_cycles_give_no_growth": {"left_on_each_nm2": {"SiCl*": 10, "cyclo[C(CHCH2)CHCHCHCH]*": 2.5}, "most_limiting_step": "cyclo[C(CHCH3)CHCHCHCH]* → cyclo[C(CHCH3)CHCHCHCH](g), in the dose and purge of Ni(EtCp)2. Its barrier on the bare face is 2.57 eV. Made ten times faster both ways, it raises the growth a few cycles later from 0.047 to 0.15, the most of 14 tried that pile up no residue. Over the last 20 of 200 more cycles the mean growth is 0.17 with that haste, and 0.047 without."}}, "RPBE": {"outcomes": {"50 to 650 °C": "no growth of Ni2Si"}, "°C": [100, 150, 200, 250, 300, 350, 400], "Ni in a cycle": [0, 0, 0, 0, 0, 0, 0], "Si in a cycle": [0, 0, 0, 0, 0, 0, 0], "Ni from the precursor alone, with no sink for its carbon": [0, 0, 0, 0, 0, 0, 0], "Ni from the precursor alone, if its residues can form solids, and its carbon graphite, with no barrier": [0, 0, 0, 0, 0, 0, 0], "C left in broken ligands by its first dose": [0, 0, 0, 0, 0, 0, 0], "at_400_°C_where_the_cycles_give_no_growth": {"left_on_each_nm2": {"Si*": 17}, "most_limiting_step": "Ni(EtCp)2* → Ni(cyclo[C(CHCH3)CHCHCHCH])(EtCp)* + H*, in the dose and purge of Ni(EtCp)2. Its barrier on the bare face is 0.57 eV. Made ten times faster both ways, it raises the growth a few cycles later from 0.00071 to 0.0071, the most of 15 tried that pile up no residue. Over the last 20 of 200 more cycles the mean growth is 0.0071 with that haste, and 0.00071 without."}}, "rev-vdW-DF2, if every adsorbate crowds every other": {"50 to 300 °C": "no growth of Ni2Si", "325 °C": "no growth of Ni2Si, with solid SiC favoured", "350 to 550 °C": "no growth of Ni2Si, with solid C favoured", "575 to 600 °C": "no growth of Ni2Si, with solid C favoured; the precursor by itself deposits more if its residues can form Ni3C (which is unstable to its elements at 300 °C, and so stands for an impure film)", "625 to 650 °C": "no growth of Ni2Si; the precursor by itself deposits more if its residues can form Ni3C (which is unstable to its elements at 300 °C, and so stands for an impure film)"}, "rev-vdW-DF2, if a metal atom can join or leave the film with one halogen, as at a kink": {"50 to 175 °C": "no growth of Ni2Si, with solid C favoured", "200 °C": "unlimited growth, with solid C favoured", "225 to 250 °C": "unlimited growth, off the film's composition, with solid SiC favoured", "275 °C": "unlimited growth, off the film's composition, with solid SiC favoured; the precursor by itself deposits more if its residues can form Ni3C (which is unstable to its elements at 300 °C, and so stands for an impure film)", "300 to 325 °C": "unlimited growth, off the film's composition, with solid SiC favoured", "350 to 375 °C": "unlimited growth, off the film's composition, with solid C favoured", "400 °C": "unlimited growth, off the film's composition, with solid SiC favoured", "425 °C": "self-limited growth, off the film's composition, with solid SiC favoured", "450 to 475 °C": "self-limited growth, off the film's composition, with solid C favoured", "500 °C": "self-limited growth, off the film's composition, with solid C favoured; a dose converts or removes nearly all of the main solid within reach, so the amounts may depend on that assumed depth", "525 to 550 °C": "self-limited growth, off the film's composition, with solid C favoured; a dose converts or removes nearly all of the main solid within reach, so the amounts may depend on that assumed depth; the precursor by itself deposits more if its residues can form Ni3C (which is unstable to its elements at 300 °C, and so stands for an impure film)", "575 °C": "growth, off the film's composition, with solid C favoured; a dose converts or removes nearly all of the main solid within reach, so the amounts may depend on that assumed depth; the deposit rises steeply with a longer dose of Ni(EtCp)2, to several layers; the precursor by itself deposits more if its residues can form Ni3C (which is unstable to its elements at 300 °C, and so stands for an impure film)", "600 to 625 °C": "growth, off the film's composition, with solid C favoured; a dose converts or removes nearly all of the main solid within reach, so the amounts may depend on that assumed depth; the deposit rises steeply with a longer dose of Ni(EtCp)2, to several layers", "650 °C": "unlimited growth, off the film's composition, with solid C favoured; a dose converts or removes nearly all of the main solid within reach, so the amounts may depend on that assumed depth"}}, "one_simulated_cycle": {"about": "Cycle 100 of rev-vdW-DF2's simulation at 200 °C, on each nm². Only the largest amounts are given.", "doses": [{"dose": "Ni(EtCp)2", "gases_given_off_less_taken_up": {"cyclo[C(CCH2)CHCHCHCH](g)": 0.22, "SiH3Cl(g)": 0.19, "Ni(EtCp)2(g)": -0.19, "cyclo[C(CHCH3)CHCHCHCH](g)": 0.12, "H2(g)": 0.12, "SiCl2(g)": 0.018, "HCl(g)": 0.01}, "left_after_its_purge": {"SiCl*": 10, "cyclo[C(CHCH2)CHCHCHCH]*": 2.1, "Ni*": 0.3, "cyclo[C(C)CHCHCHCH]*": 0.22, "CHCC*": 0.066}, "change_in_solids": {"Ni2Si(s)": 0.13, "NiSi(s)": -0.035, "Ni3Si2(s)": -0.035}}, {"dose": "SiH3Cl", "gases_given_off_less_taken_up": {"H2(g)": 0.46, "SiH3Cl(g)": -0.3, "HCl(g)": 0.048, "cyclo[C(CCH2)CHCHCHCH](g)": 0.03, "cyclo[C(CHCH3)CHCHCHCH](g)": 0.013, "SiCl2(g)": 0.0078}, "left_after_its_purge": {"SiCl*": 10, "cyclo[C(CHCH2)CHCHCHCH]*": 2.0, "Ni*": 0.27, "cyclo[C(C)CHCHCHCH]*": 0.22, "CHCC*": 0.066, "cyclo[C(CCH2)CHCHCHCH]*": 0.053}, "change_in_solids": {"Ni2Si(s)": -0.048, "Ni3Si2(s)": 0.035, "NiSi(s)": 0.035}}], "atoms_still_piling_up_in_each_cycle": {"Ni": 0.02}}, "simulated_window_up_to_400_°C": {"rev-vdW-DF2": "none", "r²SCAN+rVV10": "none", "optB88-vdW": "none", "RPBE": "none", "agreement": "No functional has one.", "rev-vdW-DF2, if every adsorbate crowds every other": "none", "rev-vdW-DF2, if a metal atom can join or leave the film with one halogen, as at a kink": "none"}}